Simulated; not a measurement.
{"formula": "In2SbP", "space_group": "P-4m2", "property": "dielectric response", "method": {"name": "r²SCAN perturbation theory for the field, and r²SCAN+rVV10 finite displacements for the vibrations, at 0 K", "program": "dft", "known_error": "In our tests against measurements, in r²SCAN, electronic permittivities were typically 5% off (81 crystals)."}, "caution": "Some of these results are doubtful; see the notes after them.", "values": {"static_permittivity": null, "electronic_permittivity": null, "ionic_permittivity": null, "refractive_index": null, "principal_refractive_indices": null, "birefringence": null, "reflectance_below_the_gap": null, "electronic_polarisability_Å3_per_formula_unit": null, "static_permittivity_tensor": null, "electronic_permittivity_tensor": null, "born_charges_e": null, "infrared_active_frequencies_cm-1": null, "permittivity_that_each_adds": null, "other_optical_frequencies_cm-1": null, "highest_polar_longitudinal_frequency_cm-1": null}, "structure": {"cell": {"a": 4.38, "c": 6.221}, "sites": [["In", "2g", 0, 0.5, 0.2748], ["Sb", "1a", 0, 0, 0], ["P", "1c", 0.5, 0.5, 0.5]], "relaxed_in": "r²SCAN+rVV10", "starting_structure": "a calculated one from the Open Quantum Materials Database"}, "ground_state": {"method": "r²SCAN+rVV10", "program": "dft", "energy_above_hull_meV_per_atom": 51, "magnetic_order": "none"}, "notes_on_the_results": {"notes": ["The numbers that follow are only as calculated, and are too unsure to count as results. In r²SCAN+rVV10 the gap is only 0.10 eV, just under our limit of 0.1 eV, below which the response to a field may not be converged.", "Electronic permittivity ε∞, with the ions held: 14.40 in the plane of a and b and 13.46 along c, with a mean of 14.09. Well below the gap and above the vibrations, the mean gives a refractive index of 3.753, and the birefringence is 0.126, with the lower index for a field along c. The least direct gap is only 0.10 eV in r²SCAN+rVV10, whose gaps are usually too narrow, so the electronic permittivity and the figures that grow with it may be too large. In our tests r²SCAN's ε∞ was 7% above measurement in GaAs, but 29% in Cu₂O, whose band edge has d states.", "Born charges in e, as means over directions: In +2.50, Sb −2.07 (principal values −2.61, −1.81 and −1.81), P −2.92 (principal values −3.19, −3.19 and −2.39).", "Static permittivity, with the ions free and the cell held: 17.4 in the plane of a and b and 16.0 along c, with a mean of 17.0. Of the 2.86 that the ions add to the mean permittivity, 1.35 comes from the vibration at 282 cm⁻¹ (kinetic energy 83% P and 17% In), 0.58 from that at 186 cm⁻¹ (51% Sb and 49% In) and 0.43 from that at 284 cm⁻¹ (90% P and 10% In). The lowest vibration that adds 0.1 or more is at 178 cm⁻¹ (68% Sb and 30% In), and adds 0.42. The polar vibrations' mean frequency, weighted by what each adds and taken over inverse squares, is 230 cm⁻¹. That leaves out those under 178 cm⁻¹, which together add only 0.08.", "Optical vibrations at Γ, without the longitudinal shift, in cm⁻¹: 49* (×2), 164, 178*, 186* (×2), 282* (×2), 284*. Those marked * are infrared-active. The lowest optical vibration's kinetic energy is 74% In and 17% Sb, and the highest one's 90% P and 10% In. With the field that a long polar wave brings, the highest frequency in any direction is 301 cm⁻¹, and that vibration's kinetic energy is 83% P and 17% In.", "Spin–orbit coupling closes the gap in r²SCAN+rVV10, so these values, which leave it out, may be far off.", "The remaining notes are on the crystal's structure and ground state.", "In r²SCAN+rVV10, a gap as narrow as this crystal's is often half the real one, or less."]}, "run_times": {"this_property": ["r²SCAN+rVV10 finite-difference Γ-point phonons with their ground state (4 atoms, 288 k-points): 22 s on 16 vCPUs (AMD EPYC).", "r²SCAN DFPT permittivity and Born charges with their ground state (4 atoms, 288 k-points, 6,292-point k-mesh for the density and further k-points of its own for the field's response): 3.2 min on 4 vCPUs (AMD EPYC).", "Together these used 19 vCPU-minutes."]}}